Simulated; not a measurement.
{"formula": "ScAuZn3", "space_group": "Imm2", "property": "optical response and colour of a metal", "method": {"name": "r²SCAN", "program": "dft", "known_error": "In our tests on 21 metals, its reflectance near 633 nm missed the measured one by 4 percentage points in the median, but by 19 to 28 in copper, TiN and AuAl₂, and in an earlier test by 38 in VN."}, "notes": ["The spectrum is that of independent particles, without local fields or spin–orbit coupling. The free electrons' damping isn't calculated, but taken as 0.1 eV. The transitions between bands are smeared by 0.1 eV, and their lifetimes, which would smooth peaks and dips, are left out.", "A reflectance is a flat surface's at normal incidence, and the colour is that of its mirror reflection in daylight. They and ε are means over polarisations. The film is free-standing and has that mean ε, and the sunlight is AM1.5G. The sphere is far smaller than the wavelength, and a value for a range is a mean over photon energy. The dip is the lowest clear local minimum from 390 to 750 nm, and its place is only rough.", "r²SCAN puts the filled d bands of Au too high, so any transitions from them begin too low, in a true metal by some tenths of an eV.", "The lowest plasmon is taken as the first energy at which ε₁ rises through zero with an ε₂ under 2, or under 5 if that zero is sharp. The strongest peak of energy loss can lie far higher. Over 8 eV ε₁ often grazes zero, so the plasmon can be many eV wide, and another zero could have counted. Its energy hasn't been tested against measurement."], "values": {"unscreened_plasma_energy_of_free_electrons_eV": 5.31, "least_unscreened_plasma_energy_over_polarisations_eV": 4.87, "polarisation_of_plasmon_and_onset": "along a", "lowest_plasmon_eV": 12.54, "interband_onset_eV": null, "reflectance_percent": {"450 nm": 57, "550 nm": 53, "633 nm": 57, "650 nm": 57}, "permittivity_at_633_nm": {"ε1": -3.4, "ε2": 20}, "dip_in_reflectance": {"wavelength_nm": 550, "reflectance_percent": 53}, "interband_ε2": {"0.5 eV": 24, "0.75 eV": 34, "1 eV": 39, "1.25 eV": 28, "1.5 eV": 23, "2 eV": 19, "3 eV": 14, "5 eV": 7.7}, "plasmonic_quality_−ε1/ε2_at_633_nm": 0.17, "colour_CIELAB": {"L*": 79, "a*": 3, "b*": -3, "C*": 4}, "sunlight_absorbed_by_an_opaque_piece_percent": 39, "daylight_through_a_10_nm_film_percent": 23, "width_of_hyperbolic_range_eV": 0.0, "absorption_of_a_small_sphere_in_water_um2_per_um3": {"400 to 700 nm": 14, "700 to 1350 nm": 5.5}, "mean_interband_ε2_from_800_to_2500_nm": 31}, "structure": {"cell": {"a": 4.438, "b": 6.097, "c": 6.093}, "sites": [["Sc", "2a", 0, 0, 0], ["Au", "2b", 0, 0.5, 0.2014], ["Zn", "2b", 0, 0.5, 0.793], ["Zn", "4d", 0, 0.197, 0.502]], "relaxed_in": "r²SCAN", "starting_structure": "a calculated one from the Alexandria database"}, "ground_state": {"method": "r²SCAN", "program": "dft", "energy_above_hull_meV_per_atom": 68, "magnetic_order": "none"}, "notes_on_the_results": {"notes": ["The free electrons' plasma energy is 5.31 eV (5.8 along a, 4.9 along b and 5.2 along c). The plasmon is given for light polarised along a, where the crystal conducts best. That polarisation's ε₁ first rises through zero at 1.46 eV, but with an ε₂ of 12 that is too damped to count as a plasmon. The lowest zero that is sharp, or has little loss, is the plasmon at 12.54 eV.", "Up to 8 eV, the mean ε₂ of the transitions between bands has a local peak of 39 at 0.9 eV. For light polarised along a, the ε₂ of the transitions between bands is already over 1 at 0.3 eV, the lowest energy that is looked at, so no onset is given. A clear window, in which it stays under 1 just above the plasmon, is looked for only where the plasmon lies under 5 eV.", "At 633 nm, by axis, ε is 3.8 + 16i along a, −4.6 + 21i along b and −9.6 + 23i along c. Depending on the polarisation, it reflects 47% along a, 59% along b and 65% along c, a contrast of 18 points.", "The absorption of a small sphere of it in water has no strong, clear peak between 0.5 and 5 eV, but rises to 70 μm² per μm³ by 5 eV. The sphere's plasmon needs ε₁ near −3.5 and a small ε₂.", "From 1.47 eV to 2.82 eV, ε₁ is negative for one polarisation and positive for another, and that is the widest of several such stretches. But to count as hyperbolic it has to be larger in size than ε₂ in both, and no such range is 0.05 eV wide. Within that stretch it comes nearest at 2.15 eV, where ε is 5.3 + 16i along a, −2.6 + 20i along b and −6.1 + 19i along c."]}, "run_times": {"this_property": ["r²SCAN single point with independent-particle optics (5 atoms, 720 k-points, 180-point k-mesh for the optics, 65 bands, k·p interpolation between the k-points): 35 s on 4 vCPUs (AMD EPYC)."]}}